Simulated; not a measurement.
{"formula": "Na3NpZr2N6", "space_group": "C2/m", "property": "spin–orbit splittings at the band edges", "method": {"name": "r²SCAN with spin–orbit coupling", "program": "dft", "known_error": "In our tests on 11 semiconductors with no atom heavier than tellurium, r²SCAN's split-off energies were typically 5% under the measured ones (in Carrier and Wei, arXiv:cond-mat/0403409), while its gaps are usually too narrow, and its spin splittings have had only one test against measurement (Sakano et al., arXiv:1205.3005)."}, "notes": ["The bands, and so the gap, were made self-consistent with spin–orbit coupling, with no atom moved.", "The crystal has an inversion, which with time reversal keeps every level twofold, so no band's spins are split.", "Coordinates of k are in the reciprocal axes of the conventional cell.", "The remaining notes are on the crystal's structure and ground state.", "With spin–orbit coupling a gap in r²SCAN is usually too narrow, so it needn't be nearer the real one than the gap without."], "structure": {"cell": {"a": 5.728, "b": 9.931, "c": 5.955, "beta": 108.73}, "sites": [["Na", "2a", 0, 0, 0], ["Na", "4g", 0, 0.3328, 0], ["Np", "2d", 0, 0.5, 0.5], ["Zr", "4h", 0, 0.1668, 0.5], ["N", "4i", 0.2449, 0, 0.6894], ["N", "8j", 0.2232, 0.3403, 0.6911]], "relaxed_in": "r²SCAN", "starting_structure": "a calculated one from the Alexandria database"}, "values": {"r²SCAN_gap_without_the_coupling_eV": 0.77, "r²SCAN_gap_with_the_coupling_eV": 0.63, "valence_top_at": "Γ", "conduction_bottom_at": "zone-boundary point k = (0, 1, 0.5)", "valence_spin_splitting_meV": 0, "valence_spin_splitting_coefficient_α_eV_Å": 0, "conduction_spin_splitting_meV": 0, "conduction_spin_splitting_coefficient_α_eV_Å": 0}, "ground_state": {"method": "r²SCAN", "program": "dft", "energy_above_hull_meV_per_atom": 28, "magnetic_order": "none"}, "notes_on_the_results": {"notes": ["Without the coupling, neither edge is a threefold level that lies clear of the other bands, so no split-off energy is given.", "The remaining notes are on the crystal's structure and ground state.", "At its size, the gap in r²SCAN is typically 20 to 40% too narrow, by our tests, and can be under half the real one."]}, "run_times": {"this_property": ["r²SCAN+SOC single point with band energies (12 atoms, 100 k-points, with a search for the band edges over many further k-points): 1.7 min on 16 vCPUs (Intel Xeon)."]}}